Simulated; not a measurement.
{"formula": "Ca3Pt8Sb", "space_group": "R3m", "property": "optical response and colour of a metal", "method": {"name": "r²SCAN", "program": "dft", "known_error": "In our tests on 21 metals, its reflectance near 633 nm missed the measured one by 4 percentage points in the median, but by 19 to 28 in copper, TiN and AuAl₂, and in an earlier test by 38 in VN."}, "notes": ["The spectrum is that of independent particles, without local fields or spin–orbit coupling. The free electrons' damping isn't calculated, but taken as 0.1 eV. The transitions between bands are smeared by 0.1 eV, and their lifetimes, which would smooth peaks and dips, are left out.", "A reflectance is a flat surface's at normal incidence, and the colour is that of its mirror reflection in daylight. They and ε are means over polarisations. The film is free-standing and has that mean ε, and the sunlight is AM1.5G. The sphere is far smaller than the wavelength, and a value for a range is a mean over photon energy.", "The lowest plasmon is taken as the first energy at which ε₁ rises through zero with an ε₂ under 2, or under 5 if that zero is sharp. The strongest peak of energy loss can lie far higher. Over 8 eV ε₁ often grazes zero, so the plasmon can be many eV wide, and another zero could have counted. Its energy hasn't been tested against measurement."], "structure": {"cell": {"a": 5.424, "c": 26.606}, "sites": [["Ca", "3a", 0, 0, 0], ["Ca", "3a", 0, 0, 0.1304], ["Ca", "3a", 0, 0, 0.5151], ["Pt", "3a", 0, 0, 0.3148], ["Pt", "3a", 0, 0, 0.8174], ["Pt", "9b", 0.164, 0.836, 0.4025], ["Pt", "9b", 0.1667, 0.8333, 0.8988], ["Sb", "3a", 0, 0, 0.6516]], "relaxed_in": "r²SCAN", "starting_structure": "a calculated one from the Alexandria database"}, "values": {"unscreened_plasma_energy_of_free_electrons_eV": 3.14, "least_unscreened_plasma_energy_over_polarisations_eV": 2.52, "polarisation_of_plasmon_and_onset": "across c", "lowest_plasmon_eV": 12.09, "interband_onset_eV": null, "reflectance_percent": {"450 nm": 53, "550 nm": 55, "633 nm": 55, "650 nm": 55}, "permittivity_at_633_nm": {"ε1": -0.26, "ε2": 21}, "interband_ε2": {"0.5 eV": 89, "0.75 eV": 69, "1 eV": 38, "1.25 eV": 24, "1.5 eV": 22, "2 eV": 21, "3 eV": 15, "5 eV": 6.5}, "plasmonic_quality_−ε1/ε2_at_633_nm": 0.01, "colour_CIELAB": {"L*": 79, "a*": -1, "b*": 2, "C*": 2}, "sunlight_absorbed_by_an_opaque_piece_percent": 40, "daylight_through_a_10_nm_film_percent": 22, "width_of_hyperbolic_range_eV": 0.0, "absorption_of_a_small_sphere_in_water_um2_per_um3": {"400 to 700 nm": 15, "700 to 1350 nm": 5.5}, "mean_interband_ε2_from_800_to_2500_nm": 44}, "ground_state": {"method": "r²SCAN", "program": "dft", "energy_above_hull_meV_per_atom": 57, "magnetic_order": "none"}, "notes_on_the_results": {"notes": ["The free electrons' plasma energy is 3.14 eV (3.4 across c and 2.5 along c). The plasmon is given for light polarised across c, where the crystal conducts best. That polarisation's ε₁ first rises through zero at 1.56 eV, but with an ε₂ of 22 that is too damped to count as a plasmon. The lowest zero that is sharp, or has little loss, is the plasmon at 12.09 eV.", "For light polarised across c, the ε₂ of the transitions between bands is already over 1 at 0.3 eV, the lowest energy that is looked at, so no onset is given. A clear window, in which it stays under 1 just above the plasmon, is looked for only where the plasmon lies under 5 eV.", "At 633 nm, by axis, ε is −0.94 + 21i across c and 1.1 + 22i along c.", "The absorption of a small sphere of it in water has no strong, clear peak between 0.5 and 5 eV, but rises to 76 μm² per μm³ by 5 eV. The sphere's plasmon needs ε₁ near −3.5 and a small ε₂.", "From 1.67 eV to 2.17 eV, ε₁ is negative for one polarisation and positive for another, and that is the widest of several such stretches. But to count as hyperbolic it has to be larger in size than ε₂ in both, and no such range is 0.05 eV wide. Within that stretch it comes nearest at 1.84 eV, where ε is −1.3 + 22i across c and 1.9 + 24i along c."]}, "run_times": {"this_property": ["r²SCAN single point with independent-particle optics (12 atoms, 256 k-points, 217 bands, k·p interpolation between the k-points): 2.4 min on 4 vCPUs (AMD EPYC)."]}}